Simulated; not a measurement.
{"formula": "Y6ScZn2", "space_group": "C2/m", "property": "relaxed structure and formation energy", "method": {"name": "r²SCAN", "program": "dft", "known_error": "On alloys and other crystals with few anions or none in our tests, it missed measured formation enthalpies by 0.05 eV per atom and volumes by 1.5% on average. Its competing phases and elements may have used any of our builds. Put on one zero, their energies agreed within 0.13 meV per atom in nine of ten, but about one magnetic run in fifty ended in another state."}, "notes": ["A learned potential took the relaxation's first steps, and DFT finished it. No distortion of lower symmetry was looked for, except any that an order of spins or orbitals brings, so the crystal may be unstable against one.", "The hull is built from a list of measured and predicted phases of these elements, in the same method. Most of those were relaxed by a learned potential and then loosely by DFT, which in a few left the potential's cell as it was.", "In our tests the cohesive energies of 22 transition metals missed by 0.4 eV per atom on average, and a compound carries its elements' errors in proportion.", "The states at the Fermi level are averaged over about 0.1 eV.", "A label such as Y1 counts that element's sites, in the structure's order.", "The formation energy is relative to hcp Y (ferromagnetic in r²SCAN, unlike the real metal; the moments lower that metal by about 40 meV per Y atom), hcp Sc (ferromagnetic in r²SCAN, unlike the real metal; the moments lower that metal by about 40 meV per Sc atom) and hcp Zn.", "Our list of phases has no other structure of this formula, so none was compared."], "caution": "Some of these results are doubtful; see the notes after them.", "values": {"formation_energy_eV_per_atom": -0.119, "energy_above_hull_meV_per_atom": 67, "cohesive_energy_eV_per_atom": 3.64, "band_gap_eV": 0.0, "states_at_fermi_level_per_eV_per_atom": 0.84, "unenhanced_sommerfeld_coefficient_mJ_per_K2_per_mol_of_atoms": 1.97, "density_g_per_cm3": 4.77, "volume_Å3_per_atom": 27.42, "magnetic_order": "ferromagnetic", "kind_of_order_is_decided_in_this_method": true, "net_moment_μB_per_formula_unit": 0.76, "dimensions_of_bonding": 3, "is_polar": false, "nearest_neighbours_Å": {"Sc–Zn": 2.93, "Y–Zn": 3.0}, "neighbours": {"Y1": "2 Zn at 3.03 Å, 9 Y at 3.32 to 3.65 Å and 1 Sc at 3.61 Å [distorted anticuboctahedron]", "Y2": "2 Zn at 3.00 Å, 7 Y at 3.28 to 3.61 Å and 3 Sc (2 at 3.58 and 1 at 3.61 Å)", "Y3": "2 Zn at 3.30 Å and 11 Y at 3.32 to 3.94 Å", "Sc": "4 Zn at 2.93 Å, 8 Y (4 at 3.58 and 4 at 3.61 Å) and 2 Sc at 3.61 Å", "Zn": "2 Sc at 2.93 Å and 6 Y (2 at 3.00, 2 at 3.03 and 2 at 3.30 Å)"}, "shortest_distances_of_other_pairs_Å": {"Zn–Zn": 3.61}, "lowest_mixture_of_other_formulas": [{"formula": "Y2Zn", "space_group": "Pnma", "share_of_atoms": 0.5, "formation_energy_eV_per_atom": -0.273, "structure_is_from": "OQMD"}, {"formula": "Y", "share_of_atoms": 0.333}, {"formula": "Sc2Zn", "space_group": "Pnma", "share_of_atoms": 0.167, "formation_energy_eV_per_atom": -0.295, "structure_is_from": "OQMD"}], "energy_above_that_mixture_meV_per_atom": 67}, "structure": {"cell": {"a": 12.284, "b": 3.611, "c": 11.996, "beta": 111.9}, "sites": [["Y", "4i", 0.0413, 0, 0.3141], ["Y", "4i", 0.3171, 0, 0.1206], ["Y", "4i", 0.3317, 0, 0.4077], ["Sc", "2a", 0, 0, 0], ["Zn", "4i", 0.3466, 0, 0.816]], "relaxed_in": "r²SCAN", "before_relaxation": {"source": "a calculated one from the Alexandria database", "space_group": "C2/m", "cell": {"a": 12.357, "b": 3.593, "c": 11.738, "beta": 109.69}, "sites": [["Y", "4i", 0.031, 0, 0.3216], ["Y", "4i", 0.3146, 0, 0.1217], ["Y", "4i", 0.3184, 0, 0.4089], ["Sc", "2a", 0, 0, 0], ["Zn", "4i", 0.3553, 0, 0.8146]]}}, "notes_on_the_results": {"notes": ["DFT often gives a metal weak moments that the real one lacks, so this one's may not be real."]}, "run_times": {"relaxation_and_ground_state": ["The learned potential PET-MAD, first guess at the structure, which DFT may not use (9 atoms): 19 s on 4 vCPUs (Intel Xeon).", "r²SCAN single point, 2 runs (9 atoms): 14 s (225 k-points, light settings) and 42 s (48 k-points, spin-polarised) on 4 vCPUs (AMD EPYC).", "r²SCAN single point, 10 runs (9 atoms): from 13 s (432 k-points) to 46 s (432 k-points, spin-polarised) on 16 vCPUs (AMD EPYC), summing to 4.2 min.", "r²SCAN relaxation, 2 runs (9 atoms): 19 s (432 k-points, 5 steps) and 97 s (225 k-points, spin-polarised, 10 steps) on 16 vCPUs (AMD EPYC).", "r²SCAN single point with band energies (9 atoms, 432 k-points, bands at 262 k-points, spin-polarised): 51 s on 16 vCPUs (AMD EPYC).", "Together these used 1.9 vCPU-hours."]}}